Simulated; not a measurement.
{"material": "amorphous As₂₆Se₆₉S₅", "nominal_atomic_percent": {"As": 26.0, "S": 5.0, "Se": 69.0}, "how_its_cells_were_made": "A learned potential (a NEP) cooled 6 melts of about 100 atoms (starting temperature 1200 K) at 0.7 K/ps, under 0.3 GPa, and another, PET-MAD, annealed them. VASP, in r²SCAN+rVV10 without spin, then relaxed each glass's atoms and volume at 0 K. The melts were cooled under a load, which was chosen to bring six trial glasses near their measured densities. So fast a quench leaves more disorder than a real glass has, and the composition may really crystallise or unmix.", "cell": "Number 2 of 6. One cell's values scatter about the glass's.", "atoms_in_the_cell": {"As": 26, "S": 5, "Se": 69}, "structure": {"method": "A learned potential's quench, last relaxed in r²SCAN+rVV10 by our DFT code.", "cubic_cell_side_angstrom": 14.282, "positions_angstrom": {"As": [[5.6, 0.81, 6.02], [11.33, 4.35, 8.96], [4.29, 5.46, 0.16], [1.63, 7.28, 10.13], [2.1, 13.03, 0.55], [8.37, 8.53, 6.42], [12.76, 8.59, 10.45], [8.58, 11.76, 5.14], [9.56, 2.55, 12.87], [10.64, 1.05, 9.97], [0.37, 2.27, 13.65], [0.29, 13.4, 11.95], [5.32, 4.45, 5.8], [7.39, 5.16, 1.53], [13.1, 5.76, 1.99], [0.62, 3.88, 9.02], [0.4, 9.39, 3.81], [4.61, 8.4, 11.87], [6.47, 12.09, 9.17], [12.86, 12.71, 3.12], [7.9, 4.64, 8.32], [4.99, 8.85, 1.39], [11.62, 6.13, 12.72], [9.36, 8.77, 9.93], [12.37, 1.72, 4.54], [0.52, 10.67, 8.75]], "S": [[0.5, 1.38, 11.61], [8.61, 12.69, 3.07], [2.54, 7.42, 12.19], [0.54, 13.49, 3.93], [10.9, 11.85, 0.29]], "Se": [[10.96, 13.19, 12.7], [1.48, 6.3, 5.25], [10.43, 2.36, 7.95], [7.7, 6.7, 3.38], [3.21, 7.28, 1.42], [3.17, 11.45, 5.95], [2.59, 12.75, 12.47], [13.72, 7.44, 4.94], [12.91, 12.07, 8.26], [4.63, 13.75, 3.04], [4.72, 10.08, 13.6], [1.6, 2.39, 7.36], [8.02, 2.31, 0.4], [0.2, 10.08, 11.16], [2.54, 5.31, 8.98], [14.23, 1.14, 3.01], [6.18, 11.31, 5.17], [7.39, 3.75, 4.65], [5.25, 4.27, 2.08], [10.98, 2.83, 2.92], [11.44, 13.8, 4.81], [8.49, 1.38, 11.07], [0.95, 4.58, 1.99], [13.34, 8.88, 8.09], [7.61, 5.55, 10.57], [11.33, 1.03, 13.61], [11.68, 4.66, 0.28], [7.85, 13.87, 8.21], [10.09, 6.47, 3.48], [5.35, 4.94, 10.68], [14.08, 7.51, 0.68], [3.86, 10.12, 10.33], [1.02, 4.19, 4.32], [6.06, 9.17, 6.2], [7.56, 14.26, 0.41], [9.27, 9.58, 4.48], [12.5, 10.41, 3.97], [3.96, 1.67, 12.38], [9.93, 5.89, 7.75], [7.59, 11.81, 11.29], [4.15, 1.45, 4.22], [13.83, 1.3, 7.15], [7.51, 9.47, 11.29], [1.73, 10.77, 1.29], [2.66, 13.51, 6.91], [5.07, 14.02, 9.67], [2.72, 2.11, 0.09], [5.26, 0.02, 0.82], [5.66, 3.25, 12.42], [10.99, 10.16, 10.95], [7.78, 1.52, 5.31], [6.18, 6.07, 7.39], [1.0, 4.51, 12.97], [13.6, 5.32, 11.56], [9.21, 10.17, 7.97], [6.44, 6.52, 14.01], [9.32, 10.41, 0.4], [3.27, 8.49, 8.77], [10.03, 13.29, 8.81], [0.84, 10.87, 5.7], [7.52, 11.38, 1.68], [12.19, 8.22, 13.8], [13.58, 14.17, 9.05], [14.03, 13.25, 0.02], [10.71, 4.57, 4.63], [3.67, 10.51, 2.62], [13.24, 5.03, 7.66], [5.12, 2.7, 7.43], [2.87, 13.3, 9.25]]}}, "density": {"method": "The volume that VASP's r²SCAN+rVV10 gave after the learned potential's quench.", "known_error": "It was about 4% under the measured density in 32 chalcogenide glasses and films.", "g_per_cm3": 4.31}, "thermal_conductivity": {"method": "Calculated by the harmonic theory of Allen and Feldman, in r²SCAN+rVV10 without spin, by our plane-wave PAW DFT code. That relaxed the cell's atoms again at its volume, to 0.003 eV/Å, and found its force constants by perturbation theory, at 300 eV and Γ. They were interpolated to 4×4×4 wavevectors, with the long-ranged forces of the Born charges. A mode's diffusivity sums its couplings to the others by the heat flux, and we gave that sum's delta function a Gaussian's standard deviation of 0.37 meV, which is four spacings of the lower half of the modes. The modes have Bose–Einstein statistics, and the structure is frozen at every temperature. Anharmonicity, the long free paths of sound waves, any electrons' heat and a film's interfaces are left out.", "known_error": "It usually reads low, and it failed its check on changes. For about 35 chalcogenide glasses and films at room temperature, it gave a median of about 0.75 of the measured value, and 0.6 to 1.15 for eight in ten. Most bulk selenides read about 0.7, as did Ge₂Sb₂Te₅, the best-measured film, while one laboratory's films and two Te-rich glasses mostly read high. It followed the changes among bulk Ge–Ga–Se glasses, but among like tellurides it did worse than assuming none. Other temperatures are unchecked, and many such glasses soften or crystallise below 600 K.", "at_300_k_w_per_m_k": 0.144, "along_x_y_and_z_at_300_k_w_per_m_k": [0.143, 0.156, 0.133], "by_temperature_w_per_m_k": {"100 K": 0.132, "150 K": 0.139, "200 K": 0.142, "250 K": 0.143, "300 K": 0.144, "400 K": 0.145, "500 K": 0.145, "600 K": 0.146}}, "dielectric_response": {"method": "Perturbation theory in r²SCAN+rVV10 by our DFT code, on one shifted k-point, with the ions' part from the harmonic modes at Γ. One soft mode can dominate that part in a cell.", "known_error": "These weren't checked against measurements, and defect levels in a quenched cell's gap can inflate them. In 99 chalcogenide cells the electronic constant was a median 6% above that of a method in VASP, and the static one 9%.", "electronic_dielectric_constant": 7.83, "static_dielectric_constant": 9.97, "mean_born_charges_e": {"As": 1.75, "S": -0.69, "Se": -0.61}}, "run_times": ["r²SCAN+rVV10 relaxation, perturbation theory with a field and Allen–Feldman sums in our DFT code (100 atoms): 1,213 s on 16 vCPUs (AMD EPYC)."]}